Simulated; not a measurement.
{"formula": "BaCu3Si2", "space_group": "C2/m", "property": "electric field gradients and quadrupole couplings", "method": {"name": "r²SCAN", "program": "dft", "known_error": "In our tests on 74 crystals, 83 quadrupole couplings of various elements lay typically 10% from the measured ones, and within 25% four times in five, though small ones can be far off."}, "notes": ["The gradients are for atoms at rest. Vzz is the tensor's principal value of largest size. A coupling is the size of eQVzz/h, for the isotope's tabulated quadrupole moment Q (Stone, IAEA, INDC(NDS)-0833, 2021). A site's number counts its element's sites in the structure's order."], "caution": "Some of these results are doubtful; see the notes after them.", "values": {"sites": {"Ba": {"Vzz_1e21_V_per_m2": -9.33, "asymmetry": 0.01, "isotope": "137Ba", "quadrupole_coupling_size_MHz": 53.3, "highest_NQR_line_MHz": 26.6}, "Cu1": {"Vzz_1e21_V_per_m2": 0.64, "asymmetry": 0.86, "Vzz_axis": "at 85° to its shortest bond (to Si)", "isotope": "63Cu", "quadrupole_coupling_size_MHz": 3.42, "highest_NQR_line_MHz": 1.91}, "Cu2": {"Vzz_1e21_V_per_m2": -1.28, "asymmetry": 0.06, "Vzz_axis": "towards a neighbouring Si", "isotope": "63Cu", "quadrupole_coupling_size_MHz": 6.81, "highest_NQR_line_MHz": 3.41}, "Cu3": {"Vzz_1e21_V_per_m2": -2.76, "asymmetry": 0.58, "Vzz_axis": "towards a neighbouring Si", "isotope": "63Cu", "quadrupole_coupling_size_MHz": 14.7, "highest_NQR_line_MHz": 7.73}, "Si1": {"Vzz_1e21_V_per_m2": 0.85, "asymmetry": 0.54}, "Si2": {"Vzz_1e21_V_per_m2": 4.89, "asymmetry": 0.2}}}, "structure": {"cell": {"a": 15.539, "b": 4.059, "c": 7.306, "beta": 111.98}, "sites": [["Ba", "4i", 0.1587, 0, 0.0729], ["Cu", "4i", 0.0235, 0, 0.3548], ["Cu", "4i", 0.3125, 0, 0.5519], ["Cu", "4i", 0.4162, 0, 0.3657], ["Si", "4i", 0.1723, 0, 0.6186], ["Si", "4i", 0.4773, 0, 0.8076]], "relaxed_in": "r²SCAN", "starting_structure": "a calculated one from the Alexandria database"}, "ground_state": {"method": "r²SCAN", "program": "dft", "energy_above_hull_meV_per_atom": 66, "magnetic_order": "none"}, "notes_on_the_results": {"notes": ["At Cu1, a coarser mesh of k-points changes the gradient by 11%.", "By Löwdin's projections, Cu1's d orbitals hold 9.70 electrons, and dxy + dx²−y² − (dxz + dyz)/2 − dz² is −0.02, with z along the axis of Vzz; Cu2's d orbitals hold 9.70 electrons, and dxy + dx²−y² − (dxz + dyz)/2 − dz² is +0.03, with z along the axis of Vzz; Cu3's d orbitals hold 9.72 electrons, and dxy + dx²−y² − (dxz + dyz)/2 − dz² is +0.04, with z along the axis of Vzz. These counts move charge from anions to cations, so they compare only between sites with like neighbours, and to about 0.03 electron. A positive imbalance makes Vzz more positive, but uneven p orbitals, which aren't counted, often outweigh it.", "At Ba, Si1 and Si2, a coarser mesh of k-points may change the gradient by up to a quarter, or by 0.04 × 10²¹ V/m² where it is small.", "Where the asymmetry is near 1, Vzz's sign and axis say little."]}, "run_times": {"this_property": ["r²SCAN single point with electric field gradients, 2 runs (12 atoms): 18 s (432 k-points) and 30 s (972 k-points) on 16 vCPUs (AMD EPYC).", "r²SCAN single point (12 atoms, 432 k-points): 24 s on 16 vCPUs (AMD EPYC).", "Together these used 19 vCPU-minutes."]}}